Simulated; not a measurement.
{"formula": "CoNiPt2", "space_group": "P4/mmm", "property": "electric field gradients and quadrupole couplings", "method": {"name": "r²SCAN", "program": "our DFT code", "known_error": "These runs use our DFT code's usual PAW data, as the ground state did."}, "notes": ["The gradients are for atoms at rest. Vzz is the tensor's principal value of largest size. A coupling is the size of eQVzz/h, for the isotope's tabulated quadrupole moment Q (Stone, IAEA, INDC(NDS)-0833, 2021).", "Spin–orbit coupling is left out, which can move the gradients at and beside Pt. In our tests it moved some heavy elements' by next to nothing, and Bi's in Bi₂Se₃ by over half.", "We haven't compared a gradient at Pt with measurement, so the known error doesn't cover it.", "The gradients are those of the magnetic state, whose order, uneven filling of the orbitals or slight distortion can give a site a gradient or an asymmetry that the structure's symmetry forbids. Where it makes a site's atoms differ, the largest is given. An NQR line leaves out the hyperfine field of that order, which would split it.", "The remaining notes are on the crystal's structure and ground state.", "r²SCAN can give a metal moments that are too large, or that the real one lacks, and can choose the wrong order."], "caution": "Some of these results are doubtful; see the notes after them.", "structure": {"cell": {"a": 3.833, "c": 3.624}, "sites": [["Co", "1a", 0, 0, 0], ["Ni", "1c", 0.5, 0.5, 0], ["Pt", "2e", 0, 0.5, 0.5]], "relaxed_in": "r²SCAN", "starting_structure": "a calculated one from the Alexandria database"}, "values": {"sites": {"Co": {"Vzz_1e21_V_per_m2": -4.49, "asymmetry": 0.0, "isotope": "59Co", "quadrupole_coupling_size_MHz": 45.6, "highest_NQR_line_MHz": 9.77}, "Ni": {"Vzz_1e21_V_per_m2": 2.09, "asymmetry": 0.0, "isotope": "61Ni", "quadrupole_coupling_size_MHz": 8.2, "highest_NQR_line_MHz": 4.1}, "Pt": {"Vzz_1e21_V_per_m2": 8.55, "asymmetry": 0.0, "Vzz_axis": "along c"}}}, "ground_state": {"method": "r²SCAN", "program": "our DFT code", "energy_above_hull_meV_per_atom": 0, "magnetic_order": "ferromagnetic"}, "notes_on_the_results": {"notes": ["By Löwdin's projections in our DFT code, Pt's d orbitals hold 9.04 electrons, and dxy + dx²−y² − (dxz + dyz)/2 − dz² is −0.09, with z along the axis of Vzz. These counts move charge from anions to cations, so they compare only between sites with like neighbours, and to about 0.03 electron. A positive imbalance makes Vzz more positive, but uneven p orbitals, which aren't counted, often outweigh it.", "The gradient at Pt is what is left of large parts that cancel.", "The gradient at Ni is less sure than the known error says. In our repeats of gradients over 0.3 × 10²¹ V/m² that passed our other checks, our DFT code's and VASP's sizes differed by over a quarter at 17 of 48 sites of Ni, against 4% of the sites of most other elements.", "At Co and Ni, a coarser mesh of k-points may change the gradient by up to a quarter, or by 0.04 × 10²¹ V/m² where it is small."]}, "run_times": {"this_property": ["Our DFT code, r²SCAN single point with electric field gradients (4 atoms, 18,522 k-points, spin-polarised): 44 s on 16 vCPUs (Intel Xeon).", "Our DFT code, r²SCAN single point with electric field gradients on a coarser k-mesh as a check (4 atoms, 7,200 k-points, spin-polarised): 2.8 min on 4 vCPUs (Intel Xeon).", "Our DFT code, r²SCAN single point (4 atoms, 3,744 k-points, spin-polarised): 1.8 min on 4 vCPUs (AMD EPYC).", "Together these used 30 vCPU-minutes."]}}